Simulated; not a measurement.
{"material": "amorphous SiO₂/largely crystalline HfO₂ with an oxide layer of 50% Sr and 50% V", "family": "dipole layers between amorphous silica and largely crystalline hafnia", "design": {"dopant": "V", "codopant": "Sr", "share": 50}, "added_cations_1e14_per_cm2": {"Sr": 3.63, "V": 3.63}, "method": "Learned potentials made this structure. NEP89 quenched the two films, and PET-MAD relaxed them, and then, with every mass set to 25 u, melted the middle of the stack at 5000 K, held it at 3200 K for 4.5 ps, cooled it to 1400 K in 9 ps and then to 100 K, and relaxed it. r²SCAN at 500 eV (PAW, Γ point, dipole correction) then relaxed it for up to 12 steps, towards 0.12 eV/Å. Atoms tagged 0 stayed where the potentials put them, and those tagged 2 moved as one body. The undoped stacks' and crystalline oxides' values were calculated beforehand in the DFT code, with the same PAW files. A threshold shift is the vacuum step of a blank, which is the same stack with a layer of HfO₂, less this stack's.", "check_against_measurements": "This method missed its check: for six elements, differences between mean shifts were 0.32 V off, where 0.25 was allowed and predicting no change gives 0.44. That supports a large change's direction, and not its size. The other quantities are unchecked. Measured with Sr alone, in other stacks: the most negative of five caps of unknown dose (Kirsch et al., Applied Physics Letters, 2008), whose shifts were 0.25 to 0.6 V in size (Sivasubramani et al., VLSI Symposium 2007). No measured shift was compared for V.", "limits": "There is no silicon channel, gate metal or fixed charge, and the layer was put at the interface by hand. The potentials have no explicit long-range electrostatics. PET-MAD's energies favour large dipoles more than r²SCAN's do, so it probably exaggerates differences between layers. The slab's free faces can set its gap. The melt's height is fixed by an assumed volume for each oxide, which the added thickness mostly repeats.", "note": "This is one small glass. Its step scatters from glass to glass by 0.6 to 1.2 V, depending on the layer, so only the mean of many is a prediction. A state's shares are as the DFT code divides it among the atoms, and another division would give other shares.", "zero_of_the_shifts": "The blank only adds HfO₂ to HfO₂, which should shift nothing, yet its vacuum step lies 0.26 ± 0.05 V from that of the stack with no layer, for an unknown cause. So the zero of these shifts is unsure by about that much, and those from the blank were mostly more negative than the measured ones.", "threshold_shift_of_all_cells_V": {"mean": -0.648, "standard_error": 0.08, "cells": 126, "mean_from_the_stack_with_no_layer": -0.387}, "r2SCAN": {"vacuum_step_hafnia_less_silica_eV": -0.809, "slab_gap_eV": 2.254, "highest_filled_state_shares": {"Si": 0.0, "O": 0.96, "Hf": 0.04, "V": 0.0, "Sr": 0.0}, "lowest_empty_state_shares": {"Si": 0.0, "O": 0.28, "Hf": 0.03, "V": 0.68, "Sr": 0.0}, "threshold_shift_V": -1.283, "largest_force_left_eV_per_angstrom": 0.067, "dopants": {"Sr": {"effective_coordination_number": 5.71, "oxygen_bond_angstrom": 2.508, "share_of_its_oxygens_on_Si": 0.44, "share_of_its_oxygens_on_Hf": 0.5}, "V": {"effective_coordination_number": 3.69, "oxygen_bond_angstrom": 1.713, "share_of_its_oxygens_on_Si": 0.18, "share_of_its_oxygens_on_Hf": 0.59}}, "Si_O_Si_bridges": 43, "oxygens_on_one_Si": 10, "O_O_bonds": 0}, "structure_from_the_learned_potentials": {"cell_angstrom": [10.5, 10.5, 30.0], "elements": "Si O Si Si Si O O O O Si O O Si O O O O O Si O O Si O O Si Si O Si O Si O O O O Si O O Si O Si O O O Si Si O Si Si Si O Si O O O Si O O O O O O O O Si O O O O O Si O O O Hf Hf Hf Hf Hf Hf O Hf O Hf O O O O O Hf Hf O O O O Hf O O O Hf O O O O O Hf O O O O Hf Hf Hf Hf O O O O O O O O Hf O Hf O O O Hf O O O O Hf O O O O Hf O Hf O O Hf O V O Sr O Sr O O O V O O V Sr O O O Sr O O O O V", "tags": "1111011000111011111000110010011000100100011110010011110001100100001101111212212111112121222112222111121212112122121122111121122111221122222212221111111111111111111111", "positions_angstrom": [[9.123, 10.087, 11.289], [8.194, 10.22, 12.584], [5.906, 6.984, 15.237], [2.606, 7.774, 9.653], [8.864, 7.868, 6.602], [10.171, 2.735, 12.414], [3.448, 9.178, 9.625], [5.533, 2.681, 6.939], [7.373, 4.471, 6.299], [2.384, 2.802, 9.155], [4.486, 2.676, 11.921], [9.161, 4.12, 10.494], [4.687, 4.281, 11.853], [10.433, 10.126, 8.83], [6.128, 8.7, 9.605], [8.836, 0.822, 10.177], [7.644, 6.176, 9.812], [3.3, 1.713, 9.845], [7.602, 7.833, 9.563], [9.747, 3.645, 5.651], [7.304, 3.575, 8.744], [9.928, 2.061, 6.031], [3.714, 9.403, 15.968], [0.208, 9.998, 11.749], [4.35, 5.27, 9.059], [6.373, 3.944, 7.45], [2.567, 0.858, 12.155], [0.784, 9.171, 7.818], [3.167, 4.187, 8.94], [1.974, 5.971, 12.182], [0.748, 5.064, 11.669], [6.188, 0.344, 5.921], [8.029, 0.079, 7.766], [1.421, 7.861, 8.504], [0.064, 3.694, 11.158], [2.064, 2.247, 7.692], [4.922, 0.519, 8.273], [6.854, 4.319, 14.117], [10.311, 8.581, 6.681], [8.949, 4.845, 6.432], [3.718, 6.763, 9.139], [2.329, 9.103, 13.259], [5.359, 0.356, 14.317], [8.37, 4.754, 9.274], [4.921, 9.884, 9.495], [1.906, 10.106, 7.135], [2.13, 1.106, 6.558], [9.632, 3.26, 13.876], [5.07, 1.144, 6.773], [5.334, 5.141, 7.791], [3.82, 1.347, 11.313], [0.885, 8.692, 15.532], [4.985, 0.197, 10.955], [4.594, 7.217, 14.316], [7.746, 10.481, 6.16], [3.649, 1.097, 5.975], [9.071, 6.394, 5.927], [5.154, 4.853, 10.405], [5.87, 4.583, 12.873], [9.815, 1.931, 7.66], [0.899, 1.515, 5.56], [3.426, 1.706, 15.608], [9.45, 4.824, 7.989], [9.256, 0.728, 8.599], [8.181, 7.773, 8.087], [7.981, 8.925, 5.72], [2.111, 7.221, 11.103], [8.375, 4.226, 13.557], [8.751, 1.072, 5.443], [1.422, 10.404, 12.846], [8.57, 8.641, 10.58], [1.046, 2.998, 10.069], [3.674, 6.414, 18.975], [7.063, 9.175, 24.128], [7.588, 2.509, 16.64], [8.813, 6.591, 23.029], [5.311, 1.34, 23.026], [5.261, 0.696, 19.163], [5.311, 6.589, 23.03], [10.227, 6.324, 18.994], [7.06, 3.142, 20.577], [5.513, 1.803, 20.84], [8.852, 0.734, 19.088], [4.886, 9.244, 19.636], [1.81, 10.47, 24.497], [7.255, 10.029, 19.54], [0.066, 5.183, 22.55], [6.297, 4.804, 19.332], [0.062, 9.178, 24.129], [1.811, 6.59, 23.033], [0.058, 10.432, 22.544], [10.141, 9.817, 19.72], [8.489, 0.755, 17.102], [3.56, 10.427, 22.542], [0.062, 3.926, 24.13], [7.063, 2.452, 22.738], [1.809, 2.776, 24.554], [5.366, 7.119, 21.005], [8.386, 5.548, 18.777], [1.812, 6.811, 20.874], [1.48, 4.326, 19.691], [8.813, 8.027, 24.556], [7.246, 7.235, 18.887], [5.311, 10.468, 24.499], [6.971, 8.28, 20.547], [0.063, 7.708, 22.738], [3.376, 0.996, 18.812], [10.033, 6.269, 15.662], [8.81, 10.469, 24.503], [1.649, 5.779, 18.366], [8.813, 1.34, 23.028], [3.562, 9.176, 24.127], [0.209, 7.967, 20.331], [1.812, 8.03, 24.557], [8.816, 4.267, 20.254], [1.008, 4.485, 16.955], [7.064, 10.426, 22.543], [3.561, 7.702, 22.741], [1.375, 7.946, 18.39], [8.803, 7.444, 20.965], [9.37, 8.75, 17.198], [3.556, 7.919, 20.473], [0.061, 2.46, 22.736], [2.758, 7.983, 14.827], [0.991, 0.035, 17.473], [7.063, 7.702, 22.739], [8.809, 5.218, 24.5], [1.606, 0.461, 19.466], [7.11, 2.175, 18.805], [1.59, 1.744, 20.968], [5.312, 2.776, 24.553], [3.558, 5.175, 22.547], [0.195, 3.205, 20.567], [8.688, 1.806, 20.902], [7.059, 5.176, 22.545], [3.561, 2.453, 22.739], [5.31, 5.217, 24.503], [3.56, 3.924, 24.13], [8.813, 2.777, 24.556], [1.809, 1.342, 23.025], [6.497, 3.082, 15.09], [5.312, 8.027, 24.553], [7.062, 3.924, 24.128], [1.812, 5.219, 24.509], [5.092, 5.615, 18.211], [0.75, 0.607, 14.108], [6.037, 9.179, 12.823], [4.399, 4.393, 17.498], [9.189, 10.141, 14.77], [2.048, 9.299, 20.499], [1.712, 6.417, 13.729], [3.317, 5.062, 12.194], [4.487, 0.468, 15.721], [5.531, 6.772, 16.872], [5.691, 0.778, 17.103], [0.882, 5.481, 15.44], [1.138, 2.088, 16.101], [0.019, 1.983, 18.96], [2.227, 6.481, 16.259], [0.485, 4.002, 14.455], [6.91, 9.007, 17.247], [6.852, 8.274, 15.016], [6.764, 5.668, 14.974], [9.152, 2.263, 15.084], [8.261, 4.245, 17.31], [0.52, 8.903, 17.154]]}, "structure_after_r2SCAN": {"cell_angstrom": [10.5, 10.5, 30.0], "elements": "Si O Si Si Si O O O O Si O O Si O O O O O Si O O Si O O Si Si O Si O Si O O O O Si O O Si O Si O O O Si Si O Si Si Si O Si O O O Si O O O O O O O O Si O O O O O Si O O O Hf Hf Hf Hf Hf Hf O Hf O Hf O O O O O Hf Hf O O O O Hf O O O Hf O O O O O Hf O O O O Hf Hf Hf Hf O O O O O O O O Hf O Hf O O O Hf O O O O Hf O O O O Hf O Hf O O Hf O V O Sr O Sr O O O V O O V Sr O O O Sr O O O O V", "tags": "1111011000111011111000110010011000100100011110010011110001100100001101111212212111112121222112222111121212112122121122111121122111221122222212221111111111111111111111", "positions_angstrom": [[9.157, 10.139, 11.275], [8.239, 10.307, 12.565], [6.051, 7.261, 15.162], [2.623, 7.796, 9.632], [8.864, 7.868, 6.602], [10.223, 2.844, 12.415], [3.47, 9.193, 9.604], [5.533, 2.681, 6.939], [7.373, 4.471, 6.299], [2.384, 2.802, 9.155], [4.56, 2.738, 11.894], [9.185, 4.147, 10.477], [4.71, 4.348, 11.843], [10.433, 10.126, 8.83], [6.153, 8.731, 9.612], [8.849, 0.863, 10.168], [7.666, 6.194, 9.818], [3.345, 1.744, 9.821], [7.628, 7.855, 9.573], [9.747, 3.645, 5.651], [7.304, 3.575, 8.744], [9.928, 2.061, 6.031], [3.859, 9.657, 15.862], [0.244, 10.088, 11.732], [4.35, 5.27, 9.059], [6.373, 3.944, 7.45], [2.586, 1.004, 12.121], [0.784, 9.171, 7.818], [3.167, 4.187, 8.94], [2.004, 6.052, 12.158], [0.772, 5.157, 11.629], [6.188, 0.344, 5.921], [8.029, 0.079, 7.766], [1.421, 7.861, 8.504], [0.099, 3.771, 11.135], [2.064, 2.247, 7.692], [4.922, 0.519, 8.273], [6.918, 4.564, 14.057], [10.311, 8.581, 6.681], [8.949, 4.845, 6.432], [3.718, 6.763, 9.139], [2.394, 9.254, 13.191], [5.453, 0.674, 14.231], [8.37, 4.765, 9.269], [4.938, 9.898, 9.492], [1.906, 10.106, 7.135], [2.13, 1.106, 6.558], [9.672, 3.478, 13.819], [5.07, 1.144, 6.773], [5.334, 5.141, 7.791], [3.868, 1.423, 11.292], [1.037, 8.955, 15.492], [4.997, 0.24, 10.938], [4.725, 7.475, 14.248], [7.746, 10.481, 6.16], [3.649, 1.097, 5.975], [9.071, 6.394, 5.927], [5.179, 4.894, 10.392], [5.866, 4.726, 12.861], [9.815, 1.931, 7.66], [0.899, 1.515, 5.56], [3.501, 1.957, 15.542], [9.45, 4.824, 7.989], [9.256, 0.728, 8.599], [8.181, 7.773, 8.087], [7.981, 8.925, 5.72], [2.144, 7.3, 11.097], [8.414, 4.415, 13.441], [8.751, 1.072, 5.443], [1.457, 10.538, 12.811], [8.603, 8.688, 10.571], [1.064, 3.02, 10.073], [3.79, 6.768, 18.864], [7.186, 9.601, 24.032], [7.688, 2.798, 16.596], [8.936, 7.016, 22.933], [5.434, 1.765, 22.93], [5.416, 1.051, 19.101], [5.434, 7.014, 22.934], [10.347, 6.687, 18.873], [7.18, 3.52, 20.491], [5.635, 2.189, 20.754], [8.985, 1.079, 19.033], [5.051, 9.592, 19.583], [1.933, 10.896, 24.401], [7.398, 10.37, 19.466], [0.189, 5.608, 22.454], [6.424, 5.14, 19.25], [0.185, 9.603, 24.032], [1.934, 7.015, 22.937], [0.181, 10.857, 22.448], [10.289, 10.158, 19.592], [8.614, 1.045, 17.062], [3.683, 10.852, 22.446], [0.185, 4.351, 24.034], [7.186, 2.878, 22.642], [1.932, 3.201, 24.458], [5.474, 7.451, 20.902], [8.52, 5.89, 18.652], [1.936, 7.176, 20.777], [1.594, 4.678, 19.598], [8.936, 8.452, 24.46], [7.351, 7.561, 18.801], [5.434, 10.893, 24.403], [7.07, 8.617, 20.451], [0.186, 8.134, 22.642], [3.531, 1.318, 18.737], [10.106, 6.563, 15.542], [8.933, 10.894, 24.407], [1.766, 6.109, 18.269], [8.936, 1.766, 22.932], [3.685, 9.601, 24.031], [0.333, 8.32, 20.241], [1.934, 8.455, 24.461], [8.941, 4.632, 20.133], [1.066, 4.782, 16.888], [7.187, 10.851, 22.447], [3.684, 8.127, 22.645], [1.541, 8.276, 18.312], [8.928, 7.807, 20.862], [9.51, 9.047, 17.119], [3.674, 8.277, 20.377], [0.184, 2.885, 22.64], [2.876, 8.201, 14.775], [1.174, 0.352, 17.39], [7.186, 8.128, 22.643], [8.932, 5.643, 24.404], [1.752, 0.827, 19.394], [7.214, 2.507, 18.729], [1.727, 2.132, 20.871], [5.435, 3.201, 24.457], [3.681, 5.6, 22.451], [0.307, 3.558, 20.464], [8.823, 2.192, 20.81], [7.182, 5.602, 22.449], [3.684, 2.878, 22.643], [5.433, 5.642, 24.406], [3.683, 4.35, 24.034], [8.936, 3.202, 24.46], [1.932, 1.767, 22.929], [6.555, 3.392, 15.098], [5.435, 8.452, 24.457], [7.185, 4.349, 24.032], [1.934, 5.644, 24.413], [5.21, 5.938, 18.145], [0.809, 0.769, 14.067], [6.062, 9.39, 12.818], [4.512, 4.707, 17.446], [9.244, 10.357, 14.732], [2.172, 9.664, 20.423], [1.805, 6.577, 13.687], [3.318, 5.098, 12.164], [4.596, 0.749, 15.647], [5.685, 7.042, 16.783], [5.812, 1.075, 17.015], [0.941, 5.736, 15.363], [1.215, 2.37, 16.025], [0.156, 2.325, 18.863], [2.318, 6.733, 16.181], [0.506, 4.254, 14.388], [7.043, 9.326, 17.187], [6.975, 8.569, 14.971], [6.923, 5.979, 14.809], [9.201, 2.506, 15.037], [8.38, 4.545, 17.224], [0.663, 9.231, 17.098]]}, "run_times": ["melt and quench of 2 cells with the learned potential PET-MAD, 64 runs (166 atoms): 2,007 to 5,670 s each on 4 vCPUs (AMD EPYC, Intel Xeon).", "r²SCAN relaxation, 128 runs (166 atoms): 115 to 1,144 s each on 16 vCPUs (AMD EPYC, Intel Xeon).", "HSE06 single point, 4 runs (166 atoms): 723 to 1,045 s each on 16 vCPUs (AMD EPYC, Intel Xeon)."]}